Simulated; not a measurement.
{"formula": "Sc4CoIn", "space_group": "Immm", "property": "orbital make-up of the electronic states", "method": {"name": "r²SCAN, with Löwdin's projections of the states", "program": "our DFT code", "known_error": "In our tests on 61 crystals, our DFT code and VASP agreed within 0.05 eV on a centre and 1 point on a share nine times in ten, but another choice of orbitals often changes a share by 10 to 60% of itself, and typically moves a centre by 0.1 eV, or by 0.3 for an early metal's d and 0.7 for a metal's p."}, "notes": ["Our DFT code projects the states on free atoms' orbitals, made orthogonal by Löwdin's method, and our own script averages over energy, so counts and shares are approximate.", "A shell's centre is the mean energy of the middle 80% of its filled states, over all its element's atoms, and its marks are the means around their 10% and 90% points. Its count includes its share of the bonds, so a formally empty shell has one too.", "Energies are from the Fermi level, and states are counted down to −12 eV, or −17 for Sc 3d, In 5s and In 5p. A shell may have gaps between its marks, so its centre is a mean and needn't be a level. Weight in a distant band can pull a mark far out, and the centre too.", "Densities of states are of both spins, and are converged to about 5%, except beside narrow peaks and in dips. Those at the Fermi level are averaged over about 0.1 eV, so beside a steep edge they take in its tail.", "The rest of the states lies in shells that aren't named, such as most elements' outer s, or in no orbital, as between the atoms. Most metals' empty p shells aren't projected on, so their neighbours' counts and shares take in part of that weight.", "The d shell of Sc is wide enough to take in part of the neighbours' states, so its weight in the filled states and at the Fermi level can be too high.", "These states are calculated without spin–orbit coupling, which would split In 5p.", "The remaining notes are on the crystal's structure and ground state.", "r²SCAN puts the magnetic metals Cr, Fe and Co too low in energy beside many of their compounds, so one that has been made can seem unstable, most of all where that element is among its competing phases."], "caution": "The crystal's structure or ground state is in some doubt; see the notes after the results.", "structure": {"cell": {"a": 5.353, "b": 6.683, "c": 14.28}, "sites": [["Sc", "4g", 0, 0.2888, 0], ["Sc", "4i", 0, 0, 0.1749], ["Sc", "8l", 0, 0.2589, 0.3829], ["Co", "4e", 0.2598, 0, 0], ["In", "4j", 0.5, 0, 0.3051]], "relaxed_in": "r²SCAN", "starting_structure": "a calculated one from the Alexandria database"}, "values": {"filled_shells": {"Sc 3d": {"electrons_per_atom": 1.8, "centre_eV": -1.36, "lower_mark_eV": -3.2, "upper_mark_eV": -0.2}, "Co 3d": {"electrons_per_atom": 7.9, "centre_eV": -1.96, "lower_mark_eV": -2.7, "upper_mark_eV": -1.1}, "In 5s": {"electrons_per_atom": 1.3, "centre_eV": -5.65, "lower_mark_eV": -6.6, "upper_mark_eV": -3.3}, "In 5p": {"electrons_per_atom": 3.0, "centre_eV": -1.69, "lower_mark_eV": -3.4, "upper_mark_eV": -0.5}}, "states_at_the_fermi_level_per_eV_per_atom": 0.36, "mean_states_per_eV_per_atom_in_ranges_from_the_fermi_level": {"−1.5 to 0 eV": 0.96, "−0.3 to 0 eV": 0.95, "0 to 0.3 eV": 0.37, "0 to 1.5 eV": 1.06}, "shares_at_the_fermi_level_percent": {"Sc 3d": 66, "In 5p": 11, "Co 3d": 6, "the rest": 17}, "states_at_the_fermi_level_per_eV_per_atom_of_its_element": {"Sc 3d": 0.35, "Co 3d": 0.12, "In 5s": 0.007, "In 5p": 0.24}}, "ground_state": {"method": "r²SCAN", "program": "our DFT code", "energy_above_hull_meV_per_atom": 18, "magnetic_order": "antiferromagnetic"}, "notes_on_the_results": {"notes": ["Within 1.5 eV of the Fermi level the density of states, per eV and atom and averaged over about 0.1 eV, is highest (1.55) at the upper end of that range. Within 1.5 eV of the Fermi level it is lowest (0.32) at +0.05 eV.", "The remaining notes are on the crystal's structure and ground state.", "The crystal's relaxation began in space group C2/c with 12 atoms in the primitive cell, and ended within 0.03 Å of the higher symmetry of space group Immm.", "DFT often gives a metal weak moments that the real one lacks, so this one's may not be real.", "Against the structure on which the magnetic orders were first compared, the lowest one's relaxation strains the crystal by up to 16.1% and shifts atoms by up to 0.60 Å."]}, "run_times": {"this_property": ["Our DFT code, r²SCAN single point with density of states, 2 runs (24 atoms, 120 k-points, 693-point k-mesh for the density of states, spin-polarised): 6.6 to 7.4 min each on 16 vCPUs (AMD EPYC)."]}}